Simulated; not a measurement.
{"formula": "Rb2LiPBr6", "space_group": "Fm-3m", "property": "band gap", "method": {"name": "HSE06, without phonons or spin–orbit coupling, but for the values that name the coupling", "program": "dft", "known_error": "In our tests on 150 semiconductors to which it gave 1 to 4 eV, HSE06 missed the measured gap by 0.3 eV on average, and was up to about 1 eV too narrow in ionic ones."}, "values": {"band_gap_eV": 2.58, "gap_type": "indirect", "valence_top_at": "X", "conduction_bottom_at": "L", "least_direct_gap_eV": 3.11, "least_direct_gap_at": "L", "band_gap_with_spin_orbit_eV": 2.55}, "structure": {"cell": {"a": 10.501}, "sites": [["Rb", "8c", 0.25, 0.25, 0.25], ["Li", "4a", 0, 0, 0], ["P", "4b", 0.5, 0.5, 0.5], ["Br", "24e", 0.256, 0, 0]], "relaxed_in": "r²SCAN+rVV10", "starting_structure": "a calculated one from the Alexandria database"}, "ground_state": {"method": "r²SCAN+rVV10", "program": "dft", "energy_above_hull_meV_per_atom": 46, "band_gap_eV": 2.14, "magnetic_order": "none"}, "notes_on_the_results": {"notes": ["The gap with spin–orbit coupling is HSE06's, less the 0.03 eV that the coupling takes from the gap in r²SCAN on this structure."]}, "run_times": {"this_property": ["HSE06 single point with band energies, 2 runs (10 atoms, 3×3×3 k-mesh): 8 s (bands at 3 k-points) and 8 s (bands at 1 k-point) on 16 vCPUs.", "r²SCAN single point, 2 runs (10 atoms): 5 s (3×3×3 k-mesh) and 9 s (5×5×5 k-mesh) on 4 vCPUs (Intel Xeon).", "r²SCAN single point with band energies, 2 runs (10 atoms, 3×3×3 k-mesh): 6 s (bands at 6 k-points) and 15 s (bands at 22 k-points) on 4 vCPUs (Intel Xeon).", "r²SCAN+SOC single point with band energies (10 atoms, 3×3×3 k-mesh, with a search for the band edges over many further k-points): 5 s on 16 vCPUs (Intel Xeon).", "Together these used 7.9 vCPU-minutes.", "Of these, the runs added for a study of the band edges with spin–orbit coupling (methods run: r²SCAN, r²SCAN+SOC) used 3.7 vCPU-minutes.", "A calculation may also rest on runs that weren't added for it."]}}